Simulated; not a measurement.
{"material": "CuAu(101) on V-ended VB₂(0001) (aluminium diboride structure)", "family": "metal films on borides", "design": {"metal": "CuAu(101)", "substrate": "VB2(0001):V"}, "interface": "CuAu(101) on V-ended VB₂(0001) (aluminium diboride structure)", "metal_structure": "L1₀", "model": "A clean film on a clean face, at 0 K. It is strained to a common cell with at least six of its atoms to a layer, and never to a smaller one or a multiple of that, even where the two lattices match, so it usually meets the face at many different sites. The work of adhesion is the work to part them, or twice the metal's surface energy if that is less. The contact angle follows from it by the Young–Dupré equation.", "method": "r²SCAN+rVV10 with PAW at 450 eV, in the DFT code. The learned potential PET-MAD searched for the face's reconstruction and the film's placing, and DFT relaxed the lowest that it found, with the ceramic's lower half held and the film's outer layers rigid. There is no dipole correction. Each material's crystal and surface energy, and an insulator's band edges, were calculated once beforehand, and aren't among this design's timed runs.", "check_against_measurements": {"summary": "The work of adhesion was compared with published wetting, mostly read at second hand (Samsonov 1973, Passerone 2006 and 2007, and others). Nearly all is of liquid drops, whose works were divided by 0.78, the median ratio of the liquids' measured tensions to the calculated surface energies. On 18 pairs, changes were 1.21 J/m² off, against 1.36 for predicting none. All 18 were calculated to wet fully, though 13 were measured at over 90°, perhaps on oxidised faces. Each value is then twice the metal's surface energy, whatever the substrate. With one disputed pair, Cu on TiB₂, the method is no better than predicting no change. The height is unchecked. Those pairs are all on TiB₂, ZrB₂ and HfB₂, so the other borides are unchecked, as are films of Sb, Bi and compounds.", "properties": {"work of adhesion": {"bar": "missed, with an error in a change of 1.21 J/m² where at most 0.45 was allowed, and 55% of signs right where 80% were needed", "least_change_taken_as_resolved": "1.3 J/m²"}}}, "warnings": ["The film is perfectly ordered, and none of its elements is let gather at a face. Its contact angle is only formal."], "caution": "Some of these results are doubtful; see the notes after them.", "work_of_adhesion_J_per_m2": 2.81, "work_to_part_J_per_m2": 4.06, "work_to_part_before_sides_relax_J_per_m2": 4.42, "work_to_part_by_PET_MAD_J_per_m2": 3.63, "given_back_as_sides_relax_J_per_m2": {"film": 0.32, "ceramic": 0.05}, "contact_angle_degrees": 0, "metal_surface_energy_J_per_m2": 1.41, "ceramic_surface_energy_mean_of_both_faces_J_per_m2": 3.79, "first_layer_above_highest_ceramic_atom_angstrom": 2.11, "first_layer_to_nearest_ceramic_atom": {"Au–B": {"least_angstrom": 3.49, "mean_angstrom": 3.53, "film_atoms": 6, "film_atoms_near_the_least": 6, "near_means_within_angstrom": 0.35}, "Au–V": {"least_angstrom": 2.58, "mean_angstrom": 2.63, "film_atoms": 6, "film_atoms_near_the_least": 6, "near_means_within_angstrom": 0.35}, "Cu–B": {"least_angstrom": 3.39, "mean_angstrom": 3.53, "film_atoms": 6, "film_atoms_near_the_least": 6, "near_means_within_angstrom": 0.35}, "Cu–V": {"least_angstrom": 2.5, "mean_angstrom": 2.54, "film_atoms": 6, "film_atoms_near_the_least": 6, "near_means_within_angstrom": 0.35}}, "in_the_top_angstrom_of_a_cell_of_the_bare_face": "1 V", "area_angstrom2": 77.1, "film_principal_strains": [0.0637, -0.0642], "angle_as_laid_between_film_shortest_in_plane_bond_and_face_shortest_repeat_degrees": 19.1, "k_mesh": [5, 2, 1], "crystals": ["CuAu is indexed in P4/mmm, with a = 2.845 Å, c = 3.533 Å, as DFT relaxed it. It started from the Crystallography Open Database's entry 9004223, which PET-MAD relaxed first."], "structure_relaxed_by_PET_MAD": {"cell_angstrom": [[0.0, 5.167, 0.0], [-14.917, 0.0, 0.0], [0.0, 0.0, 27.354]], "elements": ["B", "B", "B", "B", "B", "B", "B", "B", "B", "B", "B", "B", "B", "B", "B", "B", "B", "B", "B", "B", "V", "V", "V", "V", "V", "V", "V", "V", "V", "V", "B", "B", "B", "B", "B", "B", "B", "B", "B", "B", "B", "B", "B", "B", "B", "B", "B", "B", "B", "B", "V", "V", "V", "V", "V", "V", "V", "V", "V", "V", "B", "B", "B", "B", "B", "B", "B", "B", "B", "B", "B", "B", "B", "B", "B", "B", "B", "B", "B", "B", "V", "V", "V", "V", "V", "V", "V", "V", "V", "V", "Cu", "Cu", "Cu", "Cu", "Cu", "Cu", "Au", "Au", "Au", "Au", "Au", "Au", "Cu", "Cu", "Cu", "Cu", "Cu", "Cu", "Au", "Au", "Au", "Au", "Au", "Au", "Cu", "Cu", "Cu", "Cu", "Cu", "Cu", "Au", "Au", "Au", "Au", "Au", "Au", "Cu", "Cu", "Cu", "Cu", "Cu", "Cu", "Au", "Au", "Au", "Au", "Au", "Au"], "positions_angstrom": [[-11.934, 1.723, 5.5], [-13.425, 4.307, 5.5], [-8.95, 1.723, 5.5], [-10.442, 4.307, 5.5], [-5.967, 1.723, 5.5], [-7.458, 4.307, 5.5], [-2.983, 1.723, 5.5], [-4.475, 4.307, 5.5], [0.0, 1.723, 5.5], [-1.492, 4.307, 5.5], [-10.442, 0.862, 5.5], [-11.934, 3.446, 5.5], [-7.458, 0.862, 5.5], [-8.95, 3.446, 5.5], [-4.475, 0.862, 5.5], [-5.967, 3.446, 5.5], [-1.492, 0.862, 5.5], [-2.983, 3.446, 5.5], [-13.425, 0.862, 5.5], [-14.917, 3.446, 5.5], [-11.934, 0.0, 7.028], [-13.426, 2.584, 7.028], [-8.95, 0.0, 7.028], [-10.442, 2.584, 7.028], [-5.967, 0.0, 7.028], [-7.459, 2.584, 7.028], [-2.984, 0.0, 7.028], [-4.475, 2.584, 7.028], [-0.0, 0.0, 7.028], [-1.492, 2.584, 7.028], [-11.934, 1.722, 8.507], [-13.425, 4.306, 8.507], [-8.95, 1.722, 8.507], [-10.442, 4.306, 8.507], [-5.967, 1.722, 8.507], [-7.459, 4.306, 8.507], [-2.983, 1.722, 8.507], [-4.475, 4.306, 8.507], [0.0, 1.722, 8.507], [-1.492, 4.306, 8.507], [-10.442, 0.861, 8.507], [-11.934, 3.445, 8.507], [-7.459, 0.861, 8.507], [-8.95, 3.445, 8.507], [-4.475, 0.861, 8.507], [-5.967, 3.445, 8.507], [-1.492, 0.861, 8.507], [-2.983, 3.445, 8.507], [-13.425, 0.861, 8.507], [-0.0, 3.445, 8.507], [-11.935, -0.008, 10.003], [-13.424, 2.579, 10.01], [-8.949, -0.003, 10.0], [-10.439, 2.579, 10.005], [-5.967, 0.005, 10.0], [-7.458, 2.584, 10.006], [-2.981, 0.009, 10.004], [-4.477, 2.59, 10.006], [0.001, 0.0, 10.012], [-1.491, 2.589, 10.01], [-11.928, 1.706, 11.551], [-13.424, 4.292, 11.551], [-8.941, 1.718, 11.521], [-10.439, 4.289, 11.548], [-5.971, 1.728, 11.54], [-7.46, 4.308, 11.551], [-2.989, 1.746, 11.549], [-4.474, 4.323, 11.525], [-0.001, 1.723, 11.558], [-1.489, 4.32, 11.541], [-10.442, 0.847, 11.524], [-11.926, 3.424, 11.548], [-7.456, 0.862, 11.55], [-8.945, 3.442, 11.54], [-4.477, 0.881, 11.548], [-5.974, 3.453, 11.522], [-1.491, 0.878, 11.551], [-2.988, 3.463, 11.553], [-13.427, 0.849, 11.54], [0.003, 3.446, 11.558], [-11.945, 5.132, 12.917], [-13.414, 2.545, 12.943], [-8.971, 5.189, 12.915], [-10.38, 2.528, 12.945], [-5.945, 5.15, 12.916], [-7.457, 2.584, 12.96], [-2.968, 5.205, 12.917], [-4.536, 2.641, 12.946], [0.002, 5.168, 12.964], [-1.497, 2.623, 12.944], [-0.739, 1.574, 15.157], [-14.169, 3.594, 15.15], [-4.186, 4.441, 14.98], [-8.42, 1.243, 15.142], [-6.487, 3.919, 15.141], [-10.722, 5.896, 14.979], [-3.239, 1.862, 15.084], [-1.643, 4.299, 15.121], [-5.94, 1.39, 15.124], [-11.669, 3.307, 15.089], [-8.968, 3.773, 15.115], [-13.265, 0.873, 15.116], [-2.551, 3.302, 17.393], [-14.905, 5.175, 17.251], [-4.895, 1.748, 17.467], [-10.006, 3.448, 17.469], [-7.459, 5.171, 17.272], [-12.367, 1.874, 17.394], [-2.445, 0.714, 17.475], [-14.912, 2.589, 17.47], [-5.003, 4.322, 17.417], [-9.902, 0.868, 17.418], [-7.447, 2.586, 17.413], [-12.447, 4.454, 17.473], [-1.179, 1.647, 19.638], [-13.61, 3.369, 19.638], [-3.666, 5.092, 19.638], [-8.638, 1.647, 19.638], [-6.152, 3.369, 19.638], [-11.124, 5.092, 19.638], [-3.666, 2.508, 19.638], [-1.179, 4.23, 19.638], [-6.152, 5.953, 19.638], [-11.124, 2.508, 19.638], [-8.638, 4.23, 19.638], [-13.61, 5.953, 19.638], [-2.158, 3.002, 21.854], [-14.588, 4.725, 21.854], [-4.644, 1.28, 21.854], [-9.616, 3.002, 21.854], [-7.13, 4.725, 21.854], [-12.102, 1.28, 21.854], [-2.158, 5.586, 21.854], [-14.588, 2.141, 21.854], [-4.644, 3.863, 21.854], [-9.616, 5.586, 21.854], [-7.13, 2.141, 21.854], [-12.102, 3.863, 21.854]]}, "structure_relaxed_by_DFT": {"cell_angstrom": [[0.0, 5.167, 0.0], [-14.917, 0.0, 0.0], [0.0, 0.0, 27.354]], "elements": ["B", "B", "B", "B", "B", "B", "B", "B", "B", "B", "B", "B", "B", "B", "B", "B", "B", "B", "B", "B", "V", "V", "V", "V", "V", "V", "V", "V", "V", "V", "B", "B", "B", "B", "B", "B", "B", "B", "B", "B", "B", "B", "B", "B", "B", "B", "B", "B", "B", "B", "V", "V", "V", "V", "V", "V", "V", "V", "V", "V", "B", "B", "B", "B", "B", "B", "B", "B", "B", "B", "B", "B", "B", "B", "B", "B", "B", "B", "B", "B", "V", "V", "V", "V", "V", "V", "V", "V", "V", "V", "Cu", "Cu", "Cu", "Cu", "Cu", "Cu", "Au", "Au", "Au", "Au", "Au", "Au", "Cu", "Cu", "Cu", "Cu", "Cu", "Cu", "Au", "Au", "Au", "Au", "Au", "Au", "Cu", "Cu", "Cu", "Cu", "Cu", "Cu", "Au", "Au", "Au", "Au", "Au", "Au", "Cu", "Cu", "Cu", "Cu", "Cu", "Cu", "Au", "Au", "Au", "Au", "Au", "Au"], "positions_angstrom": [[-11.934, 1.723, 5.5], [-13.425, 4.307, 5.5], [-8.95, 1.723, 5.5], [-10.442, 4.307, 5.5], [-5.967, 1.723, 5.5], [-7.458, 4.307, 5.5], [-2.983, 1.723, 5.5], [-4.475, 4.307, 5.5], [0.0, 1.723, 5.5], [-1.492, 4.307, 5.5], [-10.442, 0.862, 5.5], [-11.934, 3.446, 5.5], [-7.458, 0.862, 5.5], [-8.95, 3.446, 5.5], [-4.475, 0.862, 5.5], [-5.967, 3.446, 5.5], [-1.492, 0.862, 5.5], [-2.983, 3.446, 5.5], [-13.425, 0.862, 5.5], [-14.917, 3.446, 5.5], [-11.934, 0.0, 7.028], [-13.426, 2.584, 7.028], [-8.95, 0.0, 7.028], [-10.442, 2.584, 7.028], [-5.967, 0.0, 7.028], [-7.459, 2.584, 7.028], [-2.984, 0.0, 7.028], [-4.475, 2.584, 7.028], [-0.0, 0.0, 7.028], [-1.492, 2.584, 7.028], [-11.934, 1.722, 8.507], [-13.425, 4.306, 8.507], [-8.95, 1.722, 8.507], [-10.442, 4.306, 8.507], [-5.967, 1.722, 8.507], [-7.459, 4.306, 8.507], [-2.983, 1.722, 8.507], [-4.475, 4.306, 8.507], [0.0, 1.722, 8.507], [-1.492, 4.306, 8.507], [-10.442, 0.861, 8.507], [-11.934, 3.445, 8.507], [-7.459, 0.861, 8.507], [-8.95, 3.445, 8.507], [-4.475, 0.861, 8.507], [-5.967, 3.445, 8.507], [-1.492, 0.861, 8.507], [-2.983, 3.445, 8.507], [-13.425, 0.861, 8.507], [0.0, 3.445, 8.507], [-11.936, -0.009, 10.01], [-13.426, 2.579, 10.015], [-8.949, -0.004, 10.006], [-10.441, 2.578, 10.011], [-5.969, 0.002, 10.007], [-7.459, 2.583, 10.008], [-2.982, 0.008, 10.01], [-4.477, 2.588, 10.011], [-0.001, -0.001, 10.015], [-1.492, 2.587, 10.016], [-11.93, 1.705, 11.553], [-13.43, 4.291, 11.545], [-8.941, 1.718, 11.513], [-10.441, 4.287, 11.549], [-5.973, 1.724, 11.538], [-7.462, 4.304, 11.545], [-2.992, 1.744, 11.55], [-4.474, 4.319, 11.526], [-0.004, 1.721, 11.554], [-1.491, 4.317, 11.539], [-10.446, 0.844, 11.526], [-11.928, 3.421, 11.549], [-7.458, 0.859, 11.545], [-8.947, 3.44, 11.538], [-4.479, 0.876, 11.549], [-5.978, 3.446, 11.514], [-1.49, 0.874, 11.547], [-2.99, 3.459, 11.553], [-13.429, 0.848, 11.538], [0.001, 3.444, 11.554], [-11.955, 5.128, 12.888], [-13.422, 2.554, 12.911], [-8.968, 5.198, 12.883], [-10.381, 2.528, 12.915], [-5.952, 5.133, 12.884], [-7.459, 2.581, 12.925], [-2.967, 5.202, 12.888], [-4.539, 2.634, 12.916], [0.0, 5.166, 12.929], [-1.499, 2.613, 12.912], [-0.736, 1.562, 15.074], [-14.172, 3.62, 15.075], [-4.201, 4.394, 14.902], [-8.43, 1.309, 15.07], [-6.48, 3.843, 15.07], [-10.71, 5.923, 14.9], [-3.245, 1.843, 15.029], [-1.657, 4.292, 15.076], [-5.944, 1.319, 15.086], [-11.666, 3.318, 15.032], [-8.967, 3.834, 15.077], [-13.253, 0.888, 15.074], [-2.602, 3.314, 17.289], [-14.91, 5.185, 17.148], [-4.872, 1.822, 17.363], [-10.036, 3.422, 17.369], [-7.482, 5.165, 17.127], [-12.353, 1.881, 17.305], [-2.427, 0.725, 17.398], [-14.929, 2.6, 17.373], [-5.028, 4.392, 17.332], [-9.906, 0.846, 17.336], [-7.453, 2.582, 17.319], [-12.476, 4.458, 17.388], [-1.178, 1.64, 19.517], [-13.609, 3.362, 19.517], [-3.664, 5.085, 19.517], [-8.636, 1.64, 19.517], [-6.15, 3.362, 19.517], [-11.123, 5.085, 19.517], [-3.664, 2.501, 19.517], [-1.178, 4.224, 19.517], [-6.15, 5.946, 19.517], [-11.123, 2.501, 19.517], [-8.636, 4.224, 19.517], [-13.609, 5.946, 19.517], [-2.156, 2.995, 21.733], [-14.587, 4.718, 21.733], [-4.642, 1.273, 21.733], [-9.615, 2.995, 21.733], [-7.128, 4.718, 21.733], [-12.101, 1.273, 21.733], [-2.156, 5.579, 21.733], [-14.587, 2.134, 21.733], [-4.642, 3.857, 21.733], [-9.615, 5.579, 21.733], [-7.128, 2.134, 21.733], [-12.101, 3.857, 21.733]]}, "work_of_adhesion_is_capped": "The calculated work to part is larger than the metal's own work of cohesion, so the work of adhesion is the latter. The work to part is the interface's, and a margin of under about 0.1 J/m² doesn't settle which would break first.", "notes_on_the_results": {"warnings": ["The first layer's atoms have moved sideways against one another by 0.7 Å in rms, so that layer has turned or rearranged under the rest of the film, and the results are for that structure. In PET-MAD this placing takes 3.63 J/m² to part, against a median of 3.63 for all 16."]}, "run_times": ["search of a film's placings with PET-MAD (138 atoms): 125 s on 16 vCPUs (AMD EPYC).", "r²SCAN+rVV10 relaxation of a slab, 5 runs (48 to 138 atoms): 30 to 506 s each on 16 vCPUs (AMD EPYC, Intel Xeon)."]}